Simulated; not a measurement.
{"formula": "NaCrF4", "space_group": "P2_1/c", "property": "infrared spectrum", "method": {"name": "r²SCAN+U (U = 1 eV on Cr), from the harmonic vibrations at Γ and the Born charges, with those charges from Berry phases, and with the electronic permittivity in HSE06", "program": "dft", "known_error": "In our tests of r²SCAN on 200 measured infrared and Raman lines of 41 crystals, half of the frequencies were within 1.6% and nine in ten within 7%, soft ones worst, but no intensity was compared with a measurement; none of those tests was on a magnet."}, "notes": ["In our tests HSE06's electronic permittivity was 5% below the measured one in MnO, and 7 to 25% below PBEsol+U's in four oxides.", "By symmetry, the optical modes are 18Ag + 18Bg, seen in Raman spectra alone; and 17Au + 16Bu, seen in infrared spectra alone.", "Only a few kinds of bond are examined in naming a mode's motion, so it may also stretch others.", "The lines are at their harmonic, transverse frequencies. Stability away from Γ wasn't calculated. Intensities are areas, averaged over directions and for a mole of the formula as it's written. A relative one has the largest as 100, and is null where symmetry forbids the line. Brackets give the direction of the field that is absorbed. Only the main shares of the kinetic energy are given.", "The remaining notes are on the crystal's structure and ground state.", "In our tests on five chlorides and bromides, the gap in r²SCAN with a U was up to 1.5 eV too narrow. We have tested no fluoride, whose gap may be several eV too narrow.", "r²SCAN+U can choose the wrong magnetic order, or give one to a crystal that really has none."], "caution": "The crystal's structure or ground state is in some doubt; see the notes after the results.", "values": {"infrared_active_lines": 33, "strongest_line_cm-1": 515, "its_intensity_km_per_mol": 412, "total_intensity_km_per_mol": 1670, "highest_polar_longitudinal_frequency_cm-1": 673, "lines": [{"frequency_cm-1": 61, "symmetry": "Ag", "relative_intensity": null, "raman_active": true, "kinetic_energy": "F 59%, Na 35%"}, {"frequency_cm-1": 63, "symmetry": "Au (∥ b)", "relative_intensity": 0, "raman_active": false, "kinetic_energy": "F 74%, Na 23%"}, {"frequency_cm-1": 82, "symmetry": "Bg", "relative_intensity": null, "raman_active": true, "kinetic_energy": "F 74%, Na 16%"}, {"frequency_cm-1": 95, "symmetry": "Ag", "relative_intensity": null, "raman_active": true, "kinetic_energy": "F 64%, Cr 29%"}, {"frequency_cm-1": 96, "symmetry": "Bg", "relative_intensity": null, "raman_active": true, "kinetic_energy": "F 68%, Cr 17%"}, {"frequency_cm-1": 103, "symmetry": "Bu (⊥ b)", "relative_intensity": 7, "raman_active": false, "kinetic_energy": "F 65%, Na 31%"}, {"frequency_cm-1": 103, "symmetry": "Au (∥ b)", "relative_intensity": 3, "raman_active": false, "kinetic_energy": "F 82%, Na 15%"}, {"frequency_cm-1": 109, "symmetry": "Bg", "relative_intensity": null, "raman_active": true, "kinetic_energy": "F 46%, Na 37%, Cr 17%"}, {"frequency_cm-1": 115, "symmetry": "Ag", "relative_intensity": null, "raman_active": true, "kinetic_energy": "F 57%, Cr 31%"}, {"frequency_cm-1": 143, "symmetry": "Bu (⊥ b)", "relative_intensity": 6, "raman_active": false, "kinetic_energy": "Na 51%, F 41%"}, {"frequency_cm-1": 154, "symmetry": "Au (∥ b)", "relative_intensity": 0, "raman_active": false, "kinetic_energy": "Na 62%, F 30%"}, {"frequency_cm-1": 160, "symmetry": "Ag", "relative_intensity": null, "raman_active": true, "kinetic_energy": "F 69%, Na 25%"}, {"frequency_cm-1": 163, "symmetry": "Bu (⊥ b)", "relative_intensity": 2, "raman_active": false, "kinetic_energy": "F 84%"}, {"frequency_cm-1": 167, "symmetry": "Ag", "relative_intensity": null, "raman_active": true, "kinetic_energy": "F 46%, Na 29%, Cr 24%"}, {"frequency_cm-1": 171, "symmetry": "Ag", "relative_intensity": null, "raman_active": true, "kinetic_energy": "Na 70%, F 23%"}, {"frequency_cm-1": 172, "symmetry": "Bg", "relative_intensity": null, "raman_active": true, "kinetic_energy": "F 52%, Na 41%"}, {"frequency_cm-1": 184, "symmetry": "Bu (⊥ b)", "relative_intensity": 5, "raman_active": false, "kinetic_energy": "Na 62%, F 36%"}, {"frequency_cm-1": 186, "symmetry": "Au (∥ b)", "relative_intensity": 4, "raman_active": false, "kinetic_energy": "F 69%, Na 27%"}, {"frequency_cm-1": 187, "symmetry": "Bg", "relative_intensity": null, "raman_active": true, "kinetic_energy": "Na 44%, F 36%, Cr 20%"}, {"frequency_cm-1": 193, "symmetry": "Ag", "relative_intensity": null, "raman_active": true, "kinetic_energy": "F 57%, Na 41%"}, {"frequency_cm-1": 194, "symmetry": "Bu (⊥ b)", "relative_intensity": 3, "raman_active": false, "kinetic_energy": "F 61%, Na 36%"}, {"frequency_cm-1": 196, "symmetry": "Au (∥ b)", "relative_intensity": 1, "raman_active": false, "kinetic_energy": "F 74%, Na 20%"}, {"frequency_cm-1": 206, "symmetry": "Bg", "relative_intensity": null, "raman_active": true, "kinetic_energy": "F 62%, Cr 20%, Na 19%"}, {"frequency_cm-1": 207, "symmetry": "Au (∥ b)", "relative_intensity": 5, "raman_active": false, "kinetic_energy": "F 76%, Na 23%"}, {"frequency_cm-1": 221, "symmetry": "Bg", "relative_intensity": null, "raman_active": true, "kinetic_energy": "F 77%, Na 15%"}, {"frequency_cm-1": 222, "symmetry": "Ag", "relative_intensity": null, "raman_active": true, "kinetic_energy": "F 41%, Na 35%, Cr 25%"}, {"frequency_cm-1": 225, "symmetry": "Bu (⊥ b)", "relative_intensity": 0, "raman_active": false, "kinetic_energy": "F 72%, Na 22%"}, {"frequency_cm-1": 229, "symmetry": "Bg", "relative_intensity": null, "raman_active": true, "kinetic_energy": "F 67%, Na 30%"}, {"frequency_cm-1": 232, "symmetry": "Au (∥ b)", "relative_intensity": 2, "raman_active": false, "kinetic_energy": "Na 58%, F 30%"}, {"frequency_cm-1": 235, "symmetry": "Ag", "relative_intensity": null, "raman_active": true, "kinetic_energy": "F 93%"}, {"frequency_cm-1": 254, "symmetry": "Bu (⊥ b)", "relative_intensity": 0, "raman_active": false, "kinetic_energy": "F 73%, Cr 19%"}, {"frequency_cm-1": 254, "symmetry": "Au (∥ b)", "relative_intensity": 0, "raman_active": false, "kinetic_energy": "F 85%"}, {"frequency_cm-1": 254, "symmetry": "Bg", "relative_intensity": null, "raman_active": true, "kinetic_energy": "F 50%, Na 46%"}, {"frequency_cm-1": 258, "symmetry": "Bu (⊥ b)", "relative_intensity": 2, "raman_active": false, "kinetic_energy": "F 66%, Na 24%"}, {"frequency_cm-1": 273, "symmetry": "Ag", "relative_intensity": null, "raman_active": true, "kinetic_energy": "F 76%, Cr 16%"}, {"frequency_cm-1": 275, "symmetry": "Au (∥ b)", "relative_intensity": 0, "raman_active": false, "kinetic_energy": "F 74%, Cr 22%"}, {"frequency_cm-1": 278, "symmetry": "Bg", "relative_intensity": null, "raman_active": true, "kinetic_energy": "F 81%"}, {"frequency_cm-1": 282, "symmetry": "Ag", "relative_intensity": null, "raman_active": true, "kinetic_energy": "F 85%"}, {"frequency_cm-1": 284, "symmetry": "Au (∥ b)", "relative_intensity": 0, "raman_active": false, "kinetic_energy": "F 77%"}, {"frequency_cm-1": 284, "symmetry": "Bu (⊥ b)", "relative_intensity": 16, "raman_active": false, "kinetic_energy": "F 73%, Cr 27%"}, {"frequency_cm-1": 284, "symmetry": "Bg", "relative_intensity": null, "raman_active": true, "kinetic_energy": "F 91%"}, {"frequency_cm-1": 306, "symmetry": "Au (∥ b)", "relative_intensity": 6, "raman_active": false, "kinetic_energy": "F 58%, Na 26%, Cr 16%"}, {"frequency_cm-1": 307, "symmetry": "Ag", "relative_intensity": null, "raman_active": true, "kinetic_energy": "F 69%, Cr 18%"}, {"frequency_cm-1": 310, "symmetry": "Bu (⊥ b)", "relative_intensity": 11, "raman_active": false, "kinetic_energy": "F 75%"}, {"frequency_cm-1": 317, "symmetry": "Ag", "relative_intensity": null, "raman_active": true, "kinetic_energy": "F 86%"}, {"frequency_cm-1": 320, "symmetry": "Bg", "relative_intensity": null, "raman_active": true, "kinetic_energy": "F 81%"}, {"frequency_cm-1": 327, "symmetry": "Bu (⊥ b)", "relative_intensity": 11, "raman_active": false, "kinetic_energy": "F 74%, Cr 18%"}, {"frequency_cm-1": 350, "symmetry": "Bu (⊥ b)", "relative_intensity": 8, "raman_active": false, "kinetic_energy": "F 76%, Cr 19%"}, {"frequency_cm-1": 354, "symmetry": "Au (∥ b)", "relative_intensity": 5, "raman_active": false, "kinetic_energy": "F 64%, Cr 32%"}, {"frequency_cm-1": 365, "symmetry": "Ag", "relative_intensity": null, "raman_active": true, "kinetic_energy": "F 67%, Cr 30%"}, {"frequency_cm-1": 372, "symmetry": "Bg", "relative_intensity": null, "raman_active": true, "kinetic_energy": "F 68%, Cr 24%"}, {"frequency_cm-1": 437, "symmetry": "Au (∥ b)", "relative_intensity": 4, "raman_active": false, "kinetic_energy": "Cr 74%, F 26%", "motion": "stretches Cr–F"}, {"frequency_cm-1": 465, "symmetry": "Bg", "relative_intensity": null, "raman_active": true, "kinetic_energy": "Cr 72%, F 27%", "motion": "stretches Cr–F"}, {"frequency_cm-1": 486, "symmetry": "Ag", "relative_intensity": null, "raman_active": true, "kinetic_energy": "F 99%", "motion": "stretches Cr–F"}, {"frequency_cm-1": 488, "symmetry": "Au (∥ b)", "relative_intensity": 11, "raman_active": false, "kinetic_energy": "F 97%", "motion": "stretches Cr–F"}, {"frequency_cm-1": 501, "symmetry": "Bg", "relative_intensity": null, "raman_active": true, "kinetic_energy": "F 97%", "motion": "stretches Cr–F"}, {"frequency_cm-1": 515, "symmetry": "Ag", "relative_intensity": null, "raman_active": true, "kinetic_energy": "F 77%, Cr 23%", "motion": "stretches Cr–F"}, {"frequency_cm-1": 515, "symmetry": "Bu (⊥ b)", "relative_intensity": 100, "raman_active": false, "kinetic_energy": "F 78%, Cr 22%", "motion": "stretches Cr–F"}, {"frequency_cm-1": 534, "symmetry": "Bu (⊥ b)", "relative_intensity": 50, "raman_active": false, "kinetic_energy": "F 61%, Cr 39%", "motion": "stretches Cr–F"}, {"frequency_cm-1": 536, "symmetry": "Au (∥ b)", "relative_intensity": 68, "raman_active": false, "kinetic_energy": "F 65%, Cr 34%", "motion": "stretches Cr–F"}, {"frequency_cm-1": 539, "symmetry": "Ag", "relative_intensity": null, "raman_active": true, "kinetic_energy": "F 67%, Cr 33%", "motion": "stretches Cr–F"}, {"frequency_cm-1": 546, "symmetry": "Bg", "relative_intensity": null, "raman_active": true, "kinetic_energy": "F 59%, Cr 40%", "motion": "stretches Cr–F"}, {"frequency_cm-1": 551, "symmetry": "Au (∥ b)", "relative_intensity": 21, "raman_active": false, "kinetic_energy": "F 83%, Cr 17%", "motion": "stretches Cr–F"}, {"frequency_cm-1": 568, "symmetry": "Bu (⊥ b)", "relative_intensity": 46, "raman_active": false, "kinetic_energy": "F 69%, Cr 30%", "motion": "stretches Cr–F"}, {"frequency_cm-1": 579, "symmetry": "Bg", "relative_intensity": null, "raman_active": true, "kinetic_energy": "F 67%, Cr 33%", "motion": "stretches Cr–F"}, {"frequency_cm-1": 589, "symmetry": "Bu (⊥ b)", "relative_intensity": 0, "raman_active": false, "kinetic_energy": "F 95%", "motion": "stretches Cr–F"}, {"frequency_cm-1": 615, "symmetry": "Bg", "relative_intensity": null, "raman_active": true, "kinetic_energy": "F 97%", "motion": "stretches Cr–F"}, {"frequency_cm-1": 624, "symmetry": "Au (∥ b)", "relative_intensity": 6, "raman_active": false, "kinetic_energy": "F 84%, Cr 16%", "motion": "stretches Cr–F"}, {"frequency_cm-1": 629, "symmetry": "Ag", "relative_intensity": null, "raman_active": true, "kinetic_energy": "F 68%, Cr 31%", "motion": "stretches Cr–F"}]}, "structure": {"cell": {"a": 7.785, "b": 5.287, "c": 7.363, "beta": 100.58}, "sites": [["Na", "4e", 0.1404, 0.219, 0.3863], ["Cr", "4e", 0.3316, 0.7408, 0.2011], ["F", "4e", 0.1269, 0.5491, 0.188], ["F", "4e", 0.1966, 0.0225, 0.1226], ["F", "4e", 0.333, 0.6362, 0.95], ["F", "4e", 0.4547, 0.0685, 0.7964]], "relaxed_in": "r²SCAN+U (U = 1 eV on Cr)", "starting_structure": "a measured one from the Crystallography Open Database"}, "ground_state": {"method": "r²SCAN+U", "program": "dft", "energy_above_hull_meV_per_atom": 0, "magnetic_order": "antiferromagnetic"}, "notes_on_the_results": {"notes": ["The Born charges, as means over directions and each element's atoms, are 1.12 for Na, 3.15 for Cr and −1.07 for F. A line's dipole needn't follow from the mean Born charges, since their principal values run from −2.23 to −0.48 for F.", "The remaining notes are on the crystal's structure and ground state.", "In rougher runs, whose k-points may differ, another magnetic order lies only 2.3 meV per Cr above the one that is given, and has a gap in r²SCAN+U that is about 0.4 eV narrower."]}, "run_times": {"this_property": ["r²SCAN+U finite-difference Γ-point phonons with their ground state (24 atoms, 32 k-points, spin-polarised): 8.0 min on 16 vCPUs (AMD EPYC).", "r²SCAN+U single point with Berry-phase polarisation, 37 runs (24 atoms, 45 k-points, spin-polarised): 12 to 24 s each on 16 vCPUs (AMD EPYC), summing to 12 min.", "HSE06 single point (24 atoms, 8 k-points, spin-polarised): 15 s on 16 vCPUs (AMD EPYC).", "HSE06 DFPT permittivity and Born charges with their ground state (24 atoms, 8 k-points, further k-points of its own for the field's response, spin-polarised): 6.5 min on 16 vCPUs (AMD EPYC).", "Together these used 7.1 vCPU-hours."]}}